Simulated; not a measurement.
{"formula": "Na2ZnGe2Se6", "space_group": "I4/mcm", "property": "lattice thermal conductivity", "of": {"temperature_K": 300}, "method": {"name": "the phonons' Boltzmann equation with three-phonon, four-phonon and isotope scattering, and wave-like tunnelling between branches, on forces from r²SCAN+rVV10", "program": "The DFT code, phono3py 4.13 and FourPhonon 1.3, with our own scripts for the force constants", "known_error": "In our test of r²SCAN near 300 K on 7 crystals with such strongly damped phonons, it was typically a factor of 1.4 from the measured value, and mostly too low."}, "notes": ["The conductivity is a mean over directions, for the perfect lattice as it is at 0 K, whether or not that survives to this temperature.", "The force constants were fitted to the forces in 62 randomly displaced supercells, with Born charges found by perturbation theory with r²SCAN.", "The strongest bonds set the cubic forces' share, which says little of a loosely held atom.", "The carriers' medians are weighted by the heat that each mode carries, and that of the free path needn't be the product of the other two. These medians follow whichever modes still carry the heat, so more scattering can raise them.", "The carriers' speed along a direction is only its part that way, and the figures that name no direction are of the mean.", "Branches are counted from the lowest at each wavevector.", "The phonons' mesh has 294 wavevectors, and a listed mode's share of the heat is that of all its equivalent wavevectors together. The modes nearest Γ also stand for the longer waves that the mesh misses, so their shares, and those of the lowest frequencies, depend on the mesh. The four-phonon rates are sampled at random, so the lifetime and share of a mode that is scattered mostly that way can be far off.", "Tunnelling between branches is in the conductivity, and is left out of the shares of the heat and of the medians.", "An element's sites are numbered in the order in which the structure lists them.", "Wavevectors q are in the reciprocal axes of the conventional cell.", "The remaining notes are on the crystal's structure and ground state.", "The gap in r²SCAN+rVV10 is typically 20 to 30% too narrow, by our tests."], "caution": "Some of these results are doubtful; see the notes after them.", "structure": {"cell": {"a": 7.745, "c": 18.72}, "sites": [["Na", "8f", 0, 0, 0.1163], ["Zn", "4b", 0, 0.5, 0.25], ["Ge", "8g", 0, 0.5, 0.0857], ["Se", "8h", 0.164, 0.664, 0], ["Se", "16l", 0.1691, 0.6691, 0.3379]], "relaxed_in": "r²SCAN+rVV10", "starting_structure": "a measured one from the Crystallography Open Database"}, "values": {"conductivity_W_per_m_K": 1.0, "conductivity_by_axis_W_per_m_K": {"a": 0.73, "b": 0.73, "c": 1.6}, "isotopically_pure_conductivity_W_per_m_K": 1.0, "conductivity_in_100_nm_grains_W_per_m_K": 0.86, "conductivity_by_axis_within_one_100_nm_grain_W_per_m_K": {"a": 0.59, "b": 0.59, "c": 1.4}, "frequency_below_which_heat_is_carried_in_100_nm_grains_cm-1": {"50%": 37, "90%": 117}, "percent_of_heat_by_the_lowest_three_branches_in_100_nm_grains": 49, "lattice_thermal_diffusivity_mm2_per_s": 0.67, "isochoric_heat_capacity_MJ_per_m3_K": 1.54, "heat_carriers": {"median_free_path_nm": 14, "median_speed_km_per_s": 1.7, "median_lifetime_ps": 6.5, "percent_of_heat_capacity_that_carries_half_the_heat": 1.1}, "heat_carriers_along_the_best_direction": {"median_speed_km_per_s": 2.1, "median_lifetime_ps": 5.0, "percent_of_heat_capacity_that_carries_half_the_heat": 0.74}, "heat_carriers_along_the_worst_direction": {"median_speed_km_per_s": 1.3, "median_lifetime_ps": 11, "percent_of_heat_capacity_that_carries_half_the_heat": 0.35}, "frequency_below_which_heat_is_carried_cm-1": {"50%": 30, "90%": 109}, "percent_of_heat_by_frequency_cm-1": {"0 to 20": 25, "20 to 40": 35, "40 to 60": 14, "60 to 80": 3, "80 to 100": 10, "100 to 120": 7, "120 to 140": 2, "over 140": 4}, "percent_of_heat_by_branch": {"1": 20, "2": 22, "3": 16, "4": 2, "5": 2, "6": 5, "7 to 66": 33}, "modes_that_carry_the_most_heat": [{"branch": 1, "at": "q = (1/7, 0, 0)", "equivalent_wavevectors": 4, "frequency_cm-1": 9, "speed_km_per_s": 1.5, "lifetime_ps": 110, "percent_of_heat": 5.3}, {"branch": 3, "at": "q = (1/7, 0, 1/3)", "equivalent_wavevectors": 8, "frequency_cm-1": 27, "speed_km_per_s": 3.7, "lifetime_ps": 8.5, "percent_of_heat": 4.5}, {"branch": 2, "at": "q = (1/7, 0, 1/3)", "equivalent_wavevectors": 8, "frequency_cm-1": 17, "speed_km_per_s": 2.0, "lifetime_ps": 19, "percent_of_heat": 3.0}, {"branch": 3, "at": "q = (0, 0, 1/3)", "equivalent_wavevectors": 2, "frequency_cm-1": 26, "speed_km_per_s": 4.3, "lifetime_ps": 14, "percent_of_heat": 2.8}, {"branch": 2, "at": "q = (0, 0, 1/3)", "equivalent_wavevectors": 2, "frequency_cm-1": 9, "speed_km_per_s": 1.5, "lifetime_ps": 100, "percent_of_heat": 2.5}, {"branch": 1, "at": "q = (0, 0, 1/3)", "equivalent_wavevectors": 2, "frequency_cm-1": 9, "speed_km_per_s": 1.5, "lifetime_ps": 100, "percent_of_heat": 2.5}, {"branch": 1, "at": "q = (1/7, 0, 1/3)", "equivalent_wavevectors": 8, "frequency_cm-1": 15, "speed_km_per_s": 1.8, "lifetime_ps": 21, "percent_of_heat": 2.4}, {"branch": 6, "at": "q = (1/7, 0, 2/3)", "equivalent_wavevectors": 8, "frequency_cm-1": 50, "speed_km_per_s": 3.4, "lifetime_ps": 6.6, "percent_of_heat": 2.2}], "heat_capacity_weighted_anharmonic_linewidth_percent_of_frequency": 5.8, "cubic_forces_at_classical_thermal_displacements_percent_of_harmonic": 19, "four_phonon_percent_of_heat_carrying_phonons_scattering": 28, "tunnelling_percent_of_conductivity": 19}, "ground_state": {"method": "r²SCAN+rVV10", "program": "dft", "energy_above_hull_meV_per_atom": 8, "magnetic_order": "none"}, "notes_on_the_results": {"notes": ["The conductivity would be 41% higher without four-phonon scattering, and unchanged in the relaxation-time approximation.", "Our own correction for the longest sound waves, which phono3py's mesh samples poorly, gives 11% of the conductivity.", "The grains' walls are taken to scatter every phonon. The conductivity in grains includes 0.20 W/(m K) of tunnelling, which was calculated again with the walls' scattering added to the modes' widths. The values by axis within one grain include tunnelling.", "Tunnelling isn't calculated again for the mean values without four-phonon scattering and with one isotope of each element, but is held at 0.20 W/(m K).", "By the fitted force constants, the lowest optical mode at Γ is 36 cm⁻¹, with 68% of its kinetic energy on Se (54% on Se2 and 13% on Se1), 14% on Na and 12% on Ge; and the lowest mode of the waves that double the cell, at the zone-boundary point q = (0, 0, 1), is 20 cm⁻¹, moving the atoms mostly along c, with 84% of its kinetic energy on Na and 16% on Se (16% on Se2). Under 40 cm⁻¹ the fit can be off by tens of cm⁻¹, and can hide a weak instability. A mode can be low because its atoms are heavy, so these shares needn't show which atom is held most loosely.", "At 300 K its phonons are strongly damped. Heat then also shifts their frequencies, which is left out, and can change the value by a third or more.", "In its harmonic spectrum, by frozen waves, a mode at Γ or on the zone's boundary is too soft, beside the calculation's noise, to be sure of its frequency or that it's real."]}, "run_times": {"this_property": ["Drawing of randomly displaced supercells: 1 s on 4 vCPUs (AMD EPYC).", "r²SCAN+rVV10 single point, 66 runs: from 11 s (66 atoms, 4 k-points) to 77 s (110 atoms, 12 k-points) on 16 vCPUs (AMD EPYC), summing to 44 min.", "r²SCAN DFPT permittivity and Born charges with their ground state (22 atoms, 32 k-points, further k-points of its own for the field's response): 46 s on 16 vCPUs (AMD EPYC).", "phono3py and FourPhonon, phonon Boltzmann transport with three-phonon scattering and randomly sampled four-phonon processes, after a fit of force constants to given forces (22 atoms, 294 three-phonon q-points): 2.7 min on 16 vCPUs (Intel Xeon).", "Together these used 13 vCPU-hours."]}}